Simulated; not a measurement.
{"formula": "ScMg2Ga3", "space_group": "P4/mmm", "property": "electric field gradients and quadrupole couplings", "method": {"name": "r²SCAN", "program": "dft", "known_error": "In our tests on 74 crystals, none a known magnet or with a U, 83 quadrupole couplings lay typically 10% from the measured ones, but small ones can be far off, and in four salts with nearly degenerate d orbitals Fe's Mössbauer splittings were mostly 1.6 to 3 times too large."}, "notes": ["The gradients are for atoms at rest. Vzz is the tensor's principal value of largest size. A coupling is the size of eQVzz/h, for the isotope's tabulated quadrupole moment Q (Stone, IAEA, INDC(NDS)-0833, 2021). A site's number counts its element's sites in the structure's order.", "The gradients are those of the magnetic state, whose order, uneven filling of the orbitals or slight distortion can give a site a gradient or an asymmetry that the structure's symmetry forbids. Where it makes a site's atoms differ, the largest is given. An NQR line leaves out the hyperfine field of that order, which would split it.", "The remaining notes are on the crystal's structure and ground state.", "r²SCAN can give a metal moments that are too large, or that the real one lacks, and can choose the wrong order."], "caution": "Some of these results are doubtful; see the notes after them.", "values": {"sites": {"Sc": {"Vzz_1e21_V_per_m2": 1.3, "asymmetry": 0.0, "isotope": "45Sc", "quadrupole_coupling_size_MHz": 6.93, "highest_NQR_line_MHz": 1.48}, "Mg": {"Vzz_1e21_V_per_m2": 0.16, "asymmetry": 0.0, "isotope": "25Mg", "quadrupole_coupling_size_MHz": 0.782, "highest_NQR_line_MHz": 0.235}, "Ga1": {"Vzz_1e21_V_per_m2": -0.2, "asymmetry": 0.0, "Vzz_axis": "along c", "isotope": "69Ga", "quadrupole_coupling_size_MHz": 0.807, "highest_NQR_line_MHz": 0.403}, "Ga2": {"Vzz_1e21_V_per_m2": -3.56, "asymmetry": 0.0, "Vzz_axis": "along c", "isotope": "69Ga", "quadrupole_coupling_size_MHz": 14.7, "highest_NQR_line_MHz": 7.36}}}, "structure": {"cell": {"a": 3.15, "c": 11.172}, "sites": [["Sc", "1a", 0, 0, 0], ["Mg", "2g", 0, 0, 0.3337], ["Ga", "1d", 0.5, 0.5, 0.5], ["Ga", "2h", 0.5, 0.5, 0.1685]], "relaxed_in": "r²SCAN", "starting_structure": "a calculated one from the Alexandria database"}, "ground_state": {"method": "r²SCAN", "program": "dft", "energy_above_hull_meV_per_atom": 104, "magnetic_order": "antiferromagnetic", "kind_of_order_is_decided_in_this_method": false}, "notes_on_the_results": {"notes": ["At Ga1, a coarser mesh of k-points changes the gradient by 21%.", "By Löwdin's projections, Ga1's p orbital along the axis of Vzz holds 1.03 electrons, and the two across it 0.90 each on average; Ga2's p orbital along the axis of Vzz holds 1.01 electrons, and the two across it 0.84 each on average. These counts move charge from anions to cations, so they compare only between sites with like neighbours, and to about 0.03 electron. In our tests an imbalance of under 0.2 electron followed the gradient poorly.", "At Sc and Mg, a coarser mesh of k-points may change the gradient by up to a quarter, or by 0.04 × 10²¹ V/m² where it is small.", "The remaining notes are on the crystal's structure and ground state.", "The magnetic order is undecided, since the lowest states are too close to rank with confidence."]}, "run_times": {"this_property": ["r²SCAN single point with electric field gradients, 2 runs (12 atoms, spin-polarised): 23 s (784 k-points) and 26 s (484 k-points) on 16 vCPUs.", "r²SCAN single point (12 atoms, 484 k-points, spin-polarised): 12 s on 16 vCPUs (AMD EPYC).", "Together these used 16 vCPU-minutes."]}}